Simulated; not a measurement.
{"formula": "Zr2Al3Si2", "space_group": "C2/m", "property": "plasma frequency and Fermi velocity", "method": {"name": "r²SCAN", "program": "The DFT code and BoltzTraP2 26.3.1", "known_error": "In our tests on 28 metals, its plasma frequencies missed the measured ones by 13% in the median and were mostly too high, most of all in the magnets Fe and FeSn, at 1.7 and 2.6 times the measured."}, "notes": ["BoltzTraP2 interpolated the bands from 3784 irreducible k-points. The sums over the Fermi surface are at 300 K, without spin–orbit coupling. The plasma frequency is Drude's, unscreened. All electrons are taken to have one mean free path λ, which isn't calculated. Correlations that make electrons heavier are left out."], "structure": {"cell": {"a": 9.614, "b": 3.885, "c": 6.328, "beta": 98.56}, "sites": [["Zr", "4i", 0.3816, 0, 0.6798], ["Al", "2a", 0, 0, 0], ["Al", "4i", 0.3041, 0, 0.1343], ["Si", "4i", 0.0972, 0, 0.6355]], "relaxed_in": "r²SCAN", "starting_structure": "a calculated one from the Alexandria database"}, "values": {"plasma_frequency_eV": 4.33, "rms_fermi_velocity_1e5_m_per_s": 5.66, "resistivity_times_mean_free_path_1e-16_ohm_m2": 15.9, "lowest_plasma_frequency_eV": 4.0, "highest_plasma_frequency_eV": 4.56, "resistivity_times_mean_free_path_along_best_axis_1e-16_ohm_m2": 14.5, "resistivity_times_mean_free_path_along_worst_axis_1e-16_ohm_m2": 18.2}, "ground_state": {"method": "r²SCAN", "program": "dft", "energy_above_hull_meV_per_atom": 43, "magnetic_order": "none"}, "notes_on_the_results": {"notes": ["The plasma frequency is 4.56 eV normal to the bc plane, 4.42 along c and 4.00 along b, with a root mean square of 4.33. On their own k-mesh, these sums have 0.37 states per eV and atom at the Fermi level.", "The resistivity times λ is 14.5 × 10⁻¹⁶ Ω m² normal to the bc plane, 15.5 along c and 18.2 along b, with a harmonic mean of 15.9."]}, "run_times": {"this_property": ["r²SCAN single point with band energies, 8 runs (7 atoms, 400 k-points): from 7 s (bands at 205 k-points) to 16 s (bands at 1,892 k-points) on 16 vCPUs (AMD EPYC), summing to 87 s.", "BoltzTraP2, band interpolation and Boltzmann transport, 3 runs (7 atoms, 4 bands): from 4 s (205 irreducible k-points) to 9 s (1,411 irreducible k-points) on 4 vCPUs (AMD EPYC), summing to 18 s.", "BoltzTraP2, band interpolation and Boltzmann transport (7 atoms, 4 bands, 3,784 irreducible k-points): 33 s on 32 vCPUs (AMD EPYC).", "Together these used 42 vCPU-minutes."]}}